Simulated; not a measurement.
{"formula": "Ni2PtF8", "space_group": "C2/m", "property": "Bader charges", "method": {"name": "r²SCAN+U (U = 2.4 eV on Ni), with Bader's analysis of the density", "program": "our DFT code", "known_error": "In our tests on over 100 crystals, our DFT code's and VASP's mean charges of an element differed by 0.01 e in the median, and by about 0.3 e at most, in perchlorates, where our DFT code's match a calculation with all the electrons."}, "notes": ["Sites are numbered by element in the order of the structure's list, and are given only where an element's atoms differ by 0.05 e or more.", "A Bader charge is not an oxidation state: in a salt it's usually smaller, and in an alloy it also counts how the atoms share the space.", "Our own script averages the atoms' charges, and gives any maximum of the density on a bond between two like atoms of a non-metal or metalloid to those atoms.", "The values leave out spin–orbit coupling.", "The remaining notes are on the crystal's structure and ground state.", "In our tests on five chlorides and bromides, the gap in r²SCAN with a U was up to 1.5 eV too narrow. We have tested no fluoride, whose gap may be several eV too narrow.", "With spin–orbit coupling a gap in r²SCAN+U is usually too narrow, so it needn't be nearer the real one than the gap without.", "r²SCAN+U can choose the wrong magnetic order, or give one to a crystal that really has none."], "values": {"mean_charges_e": {"Ni": 1.53, "Pt": 2.06, "F": -0.64}, "charges_of_unlike_sites_e": {"F1": -0.6, "F2": -0.75, "F3": -0.61}, "mean_basin_volumes_Å3": {"Ni": 8.9, "Pt": 12.3, "F": 12.4}}, "structure": {"cell": {"a": 9.28, "b": 6.744, "c": 4.144, "beta": 92.19}, "sites": [["Ni", "4i", 0.3834, 0, 0.2309], ["Pt", "2a", 0, 0, 0], ["F", "4i", 0.1735, 0, 0.2765], ["F", "4i", 0.4031, 0, 0.7374], ["F", "8j", 0.1046, 0.2033, 0.7696]], "relaxed_in": "r²SCAN+U (U = 2.4 eV on Ni)", "starting_structure": "a calculated one from the Alexandria database"}, "ground_state": {"method": "r²SCAN+U", "program": "our DFT code", "energy_above_hull_meV_per_atom": 67, "magnetic_order": "antiferromagnetic"}, "run_times": {"this_property": ["Our DFT code, r²SCAN+U single point with Bader charges (22 atoms, 168 k-points, spin-polarised): 95 s on 16 vCPUs (AMD EPYC)."]}}